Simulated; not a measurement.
{"formula": "Sn2SeS3", "space_group": "Pm", "property": "Mössbauer parameters", "of": {"nucleus": "119Sn"}, "method": {"name": "r²SCAN+rVV10", "program": "dft", "known_error": "In our tests its isomer shifts missed 27 measured ones by 0.12 mm/s on average, and its splittings were typically a quarter off, and too large for tin(II)."}, "notes": ["The parameters are for atoms at rest. Velocities are for the γ ray of 23.87 keV. The splitting has the sign of eQVzz, for the excited level's tabulated quadrupole moment Q of −132 mb (Stone, IAEA, INDC(NDS)-0833, 2021). A site's number counts its element's sites in the structure's order.", "The isomer shift is against CaSnO₃ or SnO₂, from the density at the nucleus by a straight line that is fitted to the measured shifts of 27 sites. How well it ranks similar crystals hasn't been tested.", "Spin–orbit coupling is left out, which can move the gradients at and beside Sn. In our tests it moved some heavy elements' by next to nothing, and Bi's in Bi₂Se₃ by over half.", "The remaining notes are on the crystal's structure and ground state.", "The gap in r²SCAN+rVV10 is typically 20 to 30% too narrow, by our tests."], "values": {"sites": {"Sn1": {"isomer_shift_mm_per_s": 1.15, "quadrupole_splitting_mm_per_s": -0.13, "Vzz_1e21_V_per_m2": 1.47, "asymmetry": 0.79, "Vzz_axis": "at 47° to its shortest bond (to S)"}, "Sn2": {"isomer_shift_mm_per_s": 1.17, "quadrupole_splitting_mm_per_s": -0.08, "Vzz_1e21_V_per_m2": 1.02, "asymmetry": 0.03, "Vzz_axis": "at 23° to its shortest bond (to S)"}}, "mean_isomer_shift_mm_per_s": 1.16}, "structure": {"cell": {"a": 6.049, "b": 3.703, "c": 6.408, "beta": 89.96}, "sites": [["Sn", "1a", 0, 0, 0], ["Sn", "1b", 0.003, 0.5, 0.4965], ["Se", "1a", 0.7362, 0, 0.664], ["S", "1a", 0.2435, 0, 0.3305], ["S", "1b", 0.2413, 0.5, 0.8322], ["S", "1b", 0.7616, 0.5, 0.1664]], "relaxed_in": "r²SCAN+rVV10", "starting_structure": "a calculated one from the Open Quantum Materials Database"}, "ground_state": {"method": "r²SCAN+rVV10", "program": "dft", "energy_above_hull_meV_per_atom": 6, "magnetic_order": "none"}, "notes_on_the_results": {"notes": ["By Löwdin's projections, Sn1's valence shell holds 1.19 s and 2.01 p electrons, of which the p orbital along the axis of Vzz holds 0.66 electrons, and the two across it 0.68 each on average; Sn2's valence shell holds 1.19 s and 2.03 p electrons, of which the p orbital along the axis of Vzz holds 0.66 electrons, and the two across it 0.68 each on average. These counts move charge from anions to cations, so they compare only between sites with like neighbours, and to about 0.03 electron. In our tests an imbalance of under 0.2 electron followed the gradient poorly. In a few test crystals an s electron was worth about +3.6 mm/s of shift, and a p electron −0.4."]}, "run_times": {"this_property": ["r²SCAN+rVV10 single point with electric field gradients (6 atoms, 240 k-points): 15 s on 4 vCPUs (AMD EPYC).", "r²SCAN+rVV10 single point (6 atoms, 240 k-points): 20 s on 4 vCPUs (AMD EPYC).", "Together these used 2.3 vCPU-minutes."]}}